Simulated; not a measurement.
{"formula": "Zr6ZnSn2", "space_group": "P-62m", "property": "Mössbauer parameters", "of": {"nucleus": "119Sn"}, "method": {"name": "r²SCAN", "program": "dft", "known_error": "In our tests its isomer shifts missed 27 measured ones by 0.12 mm/s on average, and its splittings were typically a quarter off, and too large for tin(II)."}, "notes": ["The parameters are for atoms at rest. Velocities are for the γ ray of 23.87 keV. The splitting has the sign of eQVzz, for the excited level's tabulated quadrupole moment Q of −132 mb (Stone, IAEA, INDC(NDS)-0833, 2021).", "The isomer shift is against CaSnO₃ or SnO₂, from the density at the nucleus by a straight line that is fitted to the measured shifts of 27 sites. How well it ranks similar crystals hasn't been tested.", "Spin–orbit coupling is left out, which can move the gradients at and beside Sn. In our tests it moved some heavy elements' by next to nothing, and Bi's in Bi₂Se₃ by over half."], "structure": {"cell": {"a": 7.788, "c": 3.8}, "sites": [["Zr", "3f", 0.399, 0, 0], ["Zr", "3g", 0.7518, 0, 0.5], ["Zn", "1a", 0, 0, 0], ["Sn", "2d", "1/3", "2/3", 0.5]], "relaxed_in": "r²SCAN", "starting_structure": "a calculated one from the Alexandria database"}, "values": {"sites": {"Sn": {"isomer_shift_mm_per_s": 1.7, "quadrupole_splitting_mm_per_s": -0.86, "Vzz_1e21_V_per_m2": 10.3, "asymmetry": 0, "Vzz_axis": "along c"}}}, "ground_state": {"method": "r²SCAN", "program": "dft", "energy_above_hull_meV_per_atom": 17, "magnetic_order": "none"}, "notes_on_the_results": {"notes": ["By Löwdin's projections, Sn's valence shell holds 1.35 s and 3.25 p electrons, of which the p orbital along the axis of Vzz holds 1.00 electrons, and the two across it 1.13 each on average. These counts move charge from anions to cations, so they compare only between sites with like neighbours, and to about 0.03 electron. In our tests an imbalance of under 0.2 electron followed the gradient poorly. In a few test crystals an s electron was worth about +3.6 mm/s of shift, and a p electron −0.4."]}, "run_times": {"this_property": ["r²SCAN single point with electric field gradients (9 atoms, 2,662 k-points): 22 s on 16 vCPUs (AMD EPYC).", "r²SCAN single point with electric field gradients (9 atoms, 1,088 k-points): 37 s on 4 vCPUs (AMD EPYC).", "r²SCAN single point (9 atoms, 637 k-points): 35 s on 4 vCPUs (AMD EPYC).", "Together these used 11 vCPU-minutes."]}}